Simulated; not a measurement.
{"formula": "Fr2CoCl5", "space_group": "I4mm", "property": "Bader charges", "method": {"name": "r²SCAN+U+rVV10 (U = 2.3 eV on Co), with Bader's analysis of the density", "program": "our DFT code", "known_error": "In our tests on over 100 crystals, our DFT code's and VASP's mean charges of an element differed by 0.01 e in the median, and by about 0.3 e at most, in perchlorates, where our DFT code's match a calculation with all the electrons."}, "notes": ["Sites are numbered by element in the order of the structure's list, and are given only where an element's atoms differ by 0.05 e or more.", "A Bader charge is not an oxidation state: in a salt it's usually smaller, and in an alloy it also counts how the atoms share the space.", "Our own script averages the atoms' charges, and gives any maximum of the density on a bond between two like atoms of a non-metal or metalloid to those atoms.", "The values leave out spin–orbit coupling.", "The remaining notes are on the crystal's structure and ground state.", "Nearly all the compounds of Fr from which the hull is built are copies of like elements' compounds, so a missing competing phase is likelier than usual.", "In our tests on five chlorides and bromides, the gap in r²SCAN with a U was up to 1.5 eV too narrow.", "r²SCAN+U+rVV10 can choose the wrong magnetic order, or give one to a crystal that really has none."], "structure": {"cell": {"a": 7.29, "c": 10.103}, "sites": [["Fr", "4b", 0, 0.5, 0], ["Co", "2a", 0, 0, 0.2164], ["Cl", "2a", 0, 0, 0.9851], ["Cl", "8c", 0.2161, 0.2161, 0.2524]], "relaxed_in": "r²SCAN+U+rVV10 (U = 2.3 eV on Co)", "starting_structure": "a guess, made by putting other elements into another crystal's structure, with its cell estimated from like compounds, by learned potentials and a fit to DFT's volumes"}, "values": {"mean_charges_e": {"Fr": 0.89, "Co": 1.27, "Cl": -0.61}, "charges_of_unlike_sites_e": {"Cl1": -0.69, "Cl2": -0.59}, "mean_basin_volumes_Å3": {"Fr": 41.0, "Co": 10.8, "Cl": 31.4}}, "ground_state": {"method": "r²SCAN+U+rVV10", "program": "our DFT code", "energy_above_hull_meV_per_atom": 72, "magnetic_order": "ferromagnetic"}, "notes_on_the_results": {"notes": ["The basins leave out 7% of the cell, where the density is under 0.001 electrons per bohr³."]}, "run_times": {"this_property": ["Our DFT code, r²SCAN+U+rVV10 single point with Bader charges (8 atoms, 256 k-points, spin-polarised): 1.7 min on 16 vCPUs (Intel Xeon)."]}}